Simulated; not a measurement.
{"formula": "Ni3Sn2", "space_group": "Pnma", "property": "electric field gradients and quadrupole couplings", "method": {"name": "r²SCAN", "program": "our DFT code", "known_error": "In our tests on 74 crystals, 83 quadrupole couplings of various elements lay typically 10% from the measured ones, and within 25% four times in five, though small ones can be far off."}, "notes": ["The gradients are for atoms at rest. Vzz is the tensor's principal value of largest size. A coupling is the size of eQVzz/h, for the isotope's tabulated quadrupole moment Q (Stone, IAEA, INDC(NDS)-0833, 2021). A site's number counts its element's sites in the structure's order.", "Spin–orbit coupling is left out, which can move the gradients at and beside Sn. In our tests it moved some heavy elements' by next to nothing, and Bi's in Bi₂Se₃ by over half."], "caution": "Some of these results are doubtful; see the notes after them.", "values": {"sites": {"Ni1": {"Vzz_1e21_V_per_m2": 1.62, "asymmetry": 0.98, "isotope": "61Ni", "quadrupole_coupling_size_MHz": 6.35, "highest_NQR_line_MHz": 3.64}, "Ni2": {"Vzz_1e21_V_per_m2": 1.87, "asymmetry": 0.95, "Vzz_axis": "at 73° to its shortest bond (to Ni)", "isotope": "61Ni", "quadrupole_coupling_size_MHz": 7.33, "highest_NQR_line_MHz": 4.18}, "Sn1": {"Vzz_1e21_V_per_m2": 13.0, "asymmetry": 0.43}, "Sn2": {"Vzz_1e21_V_per_m2": -19.5, "asymmetry": 0.73}}}, "structure": {"cell": {"a": 7.095, "b": 5.16, "c": 8.114}, "sites": [["Ni", "4c", 0.0923, 0.25, 0.1277], ["Ni", "8d", 0.2356, 0.5041, 0.876], ["Sn", "4c", 0.4039, 0.25, 0.6406], ["Sn", "4c", 0.4395, 0.25, 0.0962]], "relaxed_in": "r²SCAN", "starting_structure": "a calculated one from the Materials Project"}, "ground_state": {"method": "r²SCAN", "program": "our DFT code", "energy_above_hull_meV_per_atom": 0, "magnetic_order": "none"}, "notes_on_the_results": {"notes": ["By Löwdin's projections, Ni1's d orbitals hold 8.96 electrons, and dxy + dx²−y² − (dxz + dyz)/2 − dz² is 0.00, with z along the axis of Vzz; Ni2's d orbitals hold 8.94 electrons, and dxy + dx²−y² − (dxz + dyz)/2 − dz² is −0.04, with z along the axis of Vzz. These counts move charge from anions to cations, so they compare only between sites with like neighbours, and to about 0.03 electron. A positive imbalance makes Vzz more positive, but uneven p orbitals, which aren't counted, often outweigh it.", "The gradient at Ni1 and Ni2 is less sure than the known error says. In our repeats of gradients over 0.3 × 10²¹ V/m² that passed our other checks, our DFT code's and VASP's sizes differed by over a quarter at 17 of 48 sites of Ni and 12 of 44 of Ir, against 4% of all others.", "At Sn1 and Sn2, a coarser mesh of k-points may change the gradient by up to a quarter, or by 0.04 × 10²¹ V/m² where it is small.", "Where the asymmetry is near 1, Vzz's sign and axis say little.", "The remaining notes are on the crystal's structure and ground state.", "Learned potentials relaxed some other structures of this formula and put them higher, and DFT didn't calculate them, so one may still be lower."]}, "run_times": {"this_property": ["Our DFT code, r²SCAN single point with electric field gradients, 2 runs (20 atoms): 11 s (280 k-points) and 28 s (648 k-points) on 16 vCPUs (AMD EPYC).", "Our DFT code, r²SCAN single point (20 atoms, 280 k-points): 17 s on 16 vCPUs (AMD EPYC).", "Together these used 15 vCPU-minutes."]}}